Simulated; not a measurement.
{"formula": "La6RhGe2S14", "space_group": "P1", "property": "relaxed structure and formation energy", "method": {"name": "r²SCAN", "program": "dft", "known_error": "On compounds other than oxides and halides in our tests, it missed measured formation enthalpies by 0.06 eV per atom and volumes by 1.6% on average. Its competing phases and elements may have used any of our builds. Put on one zero, their energies agreed within 0.13 meV per atom in nine of ten, but about one magnetic run in fifty ended in another state."}, "notes": ["A learned potential took the relaxation's first steps, and DFT finished it. No distortion of lower symmetry was looked for, except any that an order of spins or orbitals brings, so the crystal may be unstable against one.", "The hull is built from a list of measured and predicted phases of these elements, in the same method. Most of those were relaxed by a learned potential and then loosely by DFT, which in a few left the potential's cell as it was.", "In our tests the cohesive energies of 22 transition metals missed by 0.4 eV per atom on average, and a compound carries its elements' errors in proportion.", "A label such as La1 counts that element's sites, in the structure's order.", "The calculation leaves out spin–orbit coupling, which is strong on Rh, and can change or remove the moments, and with them the order and any gap.", "r²SCAN can choose the wrong magnetic order, or give one to a crystal that really has none."], "caution": "Some of these results are doubtful; see the notes after them.", "structure": {"cell": {"a": 5.864, "b": 10.227, "c": 10.358, "alpha": 119.18, "beta": 90.44, "gamma": 90}, "sites": [["La", "1a", 0, 0, 0], ["La", "1a", 0.0005, 0.5823, 0.4877], ["La", "1a", 0.4948, 0.4638, 0.7231], ["La", "1a", 0.4973, 0.3524, 0.1325], ["La", "1a", 0.4992, 0.8772, 0.2357], ["La", "1a", 0.9972, 0.1073, 0.5872], ["Rh", "1a", 0.2654, 0.2303, 0.361], ["Ge", "1a", 0.413, 0.8996, 0.6937], ["Ge", "1a", 0.918, 0.5608, 0.0293], ["S", "1a", 0.0169, 0.3973, 0.621], ["S", "1a", 0.0376, 0.3129, 0.213], ["S", "1a", 0.0383, 0.9987, 0.2749], ["S", "1a", 0.2651, 0.8169, 0.469], ["S", "1a", 0.2657, 0.7519, 0.7735], ["S", "1a", 0.2665, 0.126, 0.8346], ["S", "1a", 0.2896, 0.5652, 0.0322], ["S", "1a", 0.4847, 0.4632, 0.4435], ["S", "1a", 0.4872, 0.1518, 0.5143], ["S", "1a", 0.5079, 0.0624, 0.1033], ["S", "1a", 0.7688, 0.7123, 0.9543], ["S", "1a", 0.7701, 0.3339, 0.8863], ["S", "1a", 0.7725, 0.6408, 0.2538], ["S", "1a", 0.7848, 0.8958, 0.6902]], "relaxed_in": "r²SCAN", "before_relaxation": {"source": "a guess, made by putting other elements into another crystal's structure, and relaxing or resizing it with learned potentials", "space_group": "P3", "cell": {"a": 10.346, "c": 5.867}, "sites": [["La", "3d", 0.1229, 0.3557, 0], ["La", "3d", 0.3548, 0.2291, 0.4964], ["Rh", "1a", 0, 0, 0.2384], ["Ge", "1b", "1/3", "2/3", 0.5775], ["Ge", "1c", "2/3", "1/3", 0.081], ["S", "1b", "1/3", "2/3", 0.2054], ["S", "1c", "2/3", "1/3", 0.7092], ["S", "3d", 0.0833, 0.2332, 0.4658], ["S", "3d", 0.1073, 0.5886, 0.7255], ["S", "3d", 0.2323, 0.1534, 0.0134], ["S", "3d", 0.5225, 0.1075, 0.2293]]}}, "values": {"formation_energy_eV_per_atom": -1.836, "energy_above_hull_meV_per_atom": 1, "cohesive_energy_eV_per_atom": 5.23, "band_gap_eV": 0.76, "gap_is_direct": false, "least_direct_gap_eV": 0.88, "density_g_per_cm3": 4.69, "volume_Å3_per_atom": 23.58, "magnetic_order": "ferromagnetic", "kind_of_order_is_decided_in_this_method": false, "net_moment_μB_per_formula_unit": 1.0, "dimensions_of_bonding": 3, "is_polar": true, "nearest_neighbours_Å": {"Ge–S": 2.18, "Rh–S": 2.46, "La–S": 2.81}, "neighbours": {"La1, La2, La3 and La6": "8 S at 2.81 to 3.21 Å", "La4 and La5": "8 S at 2.83 to 3.34 Å and 1 Rh at 3.46 to 3.47 Å", "Rh": "6 S (4 at 2.46 to 2.47 and 2 at 2.77 to 2.80 Å) and 6 La at 3.46 to 3.64 Å [RhS₆ octahedron, uneven bonds, angles 84 to 96°]", "Ge1 and Ge2": "4 S at 2.18 to 2.23 Å [GeS₄ tetrahedron, angles 104 to 114°]", "S1 and S10": "1 Rh at 2.77 to 2.80 Å and 4 La at 2.81 to 3.21 Å", "S2 and S3": "1 Rh at 2.47 Å and 4 La (3 at 2.85 to 2.92 and 1 at 3.34 Å)", "S4, S5, S6, S7, S11, S12, S13 and S14": "1 Ge at 2.18 to 2.23 Å and 3 La at 2.92 to 3.13 Å", "S8 and S9": "1 Rh at 2.46 Å and 4 La at 2.85 to 3.21 Å"}, "shortest_distances_of_other_pairs_Å": {"La–Ge": 3.73}, "lowest_mixture_of_other_formulas": [{"formula": "La2GeS5", "space_group": "P2_1/c", "share_of_atoms": 0.609, "formation_energy_eV_per_atom": -1.771, "structure_is_from": "the Materials Project"}, {"formula": "La2S3", "space_group": "Pnma", "share_of_atoms": 0.272, "formation_energy_eV_per_atom": -2.517, "structure_is_from": "the Materials Project"}, {"formula": "Rh2S3", "space_group": "Pbcn", "share_of_atoms": 0.091, "formation_energy_eV_per_atom": -0.626, "structure_is_from": "the Materials Project"}, {"formula": "Rh2Ge3S3", "space_group": "R-3", "share_of_atoms": 0.029, "formation_energy_eV_per_atom": -0.615, "structure_is_from": "the Materials Project"}], "energy_above_that_mixture_meV_per_atom": 1}, "notes_on_the_results": {"notes": ["Another state ties with parallel spins, which are shown by convention.", "The lowest orders that were compared lie within 1 meV per magnetic atom of each other, so in this method the crystal would order only below about 10 K, if at all, unless other pairs of spins couple more strongly.", "The crystal's relaxation began in space group P3 with 23 atoms in the primitive cell, and didn't keep that symmetry.", "Through its 8 S, each La shares faces with 2 La and 1 Rh, edges with 4 La and 1 Ge, and corners with 6 La, 1 Rh and 2 Ge. Through its 6 S, Rh shares faces with 6 La, and corners with 6 La. Through its 4 S, each Ge shares edges with 3 La, and corners with 6 La.", "The formation energy is relative to double hcp La, fcc Rh, diamond Ge and orthorhombic S₈.", "No other structure of this formula was found to lie lower.", "The magnetic order is undecided, since the lowest states are too close to rank with confidence.", "The starting structure's symmetry leaves electrons in a partly filled degenerate level, so strains that split it were tried too, and led to this state.", "The band gap is indirect, from the zone-boundary point k = (0, 0.5, 0) to the zone-boundary point k = (0.5, 0.5, −0.5). Both edges of the gap belong to the majority spin. The least direct gap within one spin lies at the zone-boundary point k = (0, 0.5, 0). Here k is in the reciprocal axes of the conventional cell.", "Without a U, the gap in r²SCAN of a compound with moments on an open d shell can be several times too narrow."]}, "run_times": {"relaxation_and_ground_state": ["The learned potential PET-MAD, first guess at the structure, which DFT may not use (23 atoms): 12 s on 4 vCPUs (AMD EPYC).", "r²SCAN single point (23 atoms, 24 k-points, spin-polarised): 35 s on 4 vCPUs (AMD EPYC).", "r²SCAN single point, 24 runs: from 9 s (23 atoms, 72 k-points, light settings) to 1.8 min (46 atoms, 36 k-points, spin-polarised, light settings) on 16 vCPUs (AMD EPYC), summing to 14 min.", "r²SCAN relaxation, 2 runs (23 atoms, spin-polarised): 83 s (112 k-points, 6 steps) and 3.4 min (80 k-points, 9 steps) on 16 vCPUs (AMD EPYC).", "r²SCAN single point with band energies, 3 runs (23 atoms, 96 k-points, spin-polarised): from 88 s (bands at 15 k-points) to 2.8 min (bands at 171 k-points) on 16 vCPUs (AMD EPYC), summing to 5.9 min.", "Together these used 6.7 vCPU-hours."]}}